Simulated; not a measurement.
{"formula": "Na3RuCl7", "space_group": "Cm", "property": "magnetic ground state among collinear orders", "method": {"name": "r²SCAN+rVV10", "program": "dft", "known_error": "On insulators without a U in our tests, it told rightly whether a magnet has a net moment or is an antiferromagnet in 124 of 135, missed measured ordered moments by 0.4 μB on average, and gave an order to 9 of 22 that really have none. Its competing phases and elements may have used any of our builds. Put on one zero, their energies agreed within 0.13 meV per atom in nine of ten, but about one magnetic run in fifty ended in another state."}, "notes": ["The moments are spins alone, and a site's is that within a sphere whose radius is about 0.4 of its atom's shortest bond. That holds only a third to three quarters of a 4d or 5d ion's spin.", "A label such as Cl4 counts that element's sites, in the structure's order.", "Without a U, the gap in r²SCAN+rVV10 of a compound with moments on an open d shell can be several times too narrow."], "caution": "Some of these results are doubtful; see the notes after them.", "structure": {"cell": {"a": 10.61, "b": 8.439, "c": 6.645, "beta": 94.86}, "sites": [["Na", "2a", 0, 0, 0], ["Na", "4b", 0.1694, 0.2725, 0.4725], ["Ru", "2a", 0.6596, 0, 0.9714], ["Cl", "2a", 0.0705, 0, 0.3891], ["Cl", "2a", 0.5307, 0, 0.2413], ["Cl", "2a", 0.795, 0, 0.7012], ["Cl", "4b", 0.0327, 0.3048, 0.8056], ["Cl", "4b", 0.2873, 0.3036, 0.1239]], "relaxed_in": "r²SCAN+rVV10", "starting_structure": "a calculated one from the Alexandria database"}, "values": {"magnetic_order": "antiferromagnetic", "kind_of_order_is_decided_in_this_method": false, "net_moment_μB_per_formula_unit": 0.0, "site_moments_μB": {"Ru": [1.34, -1.34], "Cl4": [0.05, -0.05], "Cl5": [0.07, -0.07]}, "list_of_orders": [{"order": "the ground state's order (spins opposed in all of the Ru–Ru pairs at 6.64 Å and none at 6.78 Å)", "energy_meV_per_magnetic_atom": -0.5}, {"order": "spins opposed in all of the Ru–Ru pairs at 6.64 Å and half at 6.78 Å", "energy_meV_per_magnetic_atom": -0.2}, {"order": "parallel spins", "energy_meV_per_magnetic_atom": 0}, {"order": "spins opposed in all of the Ru–Ru pairs at 6.64 Å and all at 6.78 Å", "energy_meV_per_magnetic_atom": 0.1}]}, "ground_state": {"method": "r²SCAN+rVV10", "program": "dft", "energy_above_hull_meV_per_atom": 81}, "notes_on_the_results": {"notes": ["By their coarse meshes of k-points, the list's energies can be several meV off.", "The lowest orders that were compared lie within 1 meV per magnetic atom of each other, so in this method the crystal would order only below about 10 K, if at all, unless other pairs of spins couple more strongly.", "The magnetic order is undecided, since the lowest states are too close to rank with confidence. One of them has a net moment of 2.0 μB per formula unit, and the values are for another. Spins are opposed in all of the Ru–Ru pairs at 6.64 Å and in none at 6.78 Å. The spins form alternating (001) layers, 6.6 Å apart. With its spins parallel, the net moment is 2.00 μB per formula unit, which counts the spin outside the spheres too.", "This is the lowest state found from 11 collinear starts. The list's distances and energies, per Ru, are from rougher runs with fewer k-points, on the structure relaxed from parallel spins. With the full k-points, and relaxed only where that promised a gain, this state lies 0.5 meV per Ru below parallel spins. Relaxing this order promised next to no gain, so its structure is the one to which the parallel start relaxed. The gap depends on the order: in r²SCAN+rVV10 and on the same k-points, another state, with a net moment of 2.0 μB per formula unit, has a gap that is 0.12 eV narrower. In the rougher runs, an opposed order at +0.1 meV per Ru has a gap in r²SCAN+rVV10 that is 0.26 eV wider than parallel spins'. The list leaves out further states, from +0.4 up.", "The ground state leaves out spin–orbit coupling, which is strong on Ru, and can change or remove the moments, and with them the order and any gap."]}}